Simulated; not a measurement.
{"formula": "Ti2AuO", "space_group": "Cmcm", "property": "magnetic ground state among collinear orders", "method": {"name": "r²SCAN", "program": "dft", "known_error": "On metals with no moment on V to Ni or in an f shell in our tests, it told rightly whether a magnet has a net moment or is an antiferromagnet in 4 of 7, gave moments to 7 of 18 that have no magnetic order, and made weak magnets' moments several times too large. Its competing phases and elements may have used any of our builds. Put on one zero, their energies agreed within 0.13 meV per atom in nine of ten, but about one magnetic run in fifty ended in another state."}, "notes": ["The moments are spins alone, and a site's is that within a sphere whose radius is about 0.4 of its atom's shortest bond.", "A label such as Ti1 counts that element's sites, in the structure's order.", "The values with spin–orbit coupling rest on a further run, with no atom moved and the spins started along c. All the others leave it out."], "caution": "Some of these results are doubtful; see the notes after them.", "values": {"magnetic_order": "antiferromagnetic", "kind_of_order_is_decided_in_this_method": false, "net_moment_μB_per_formula_unit": 0.0, "site_moments_μB": {"Ti1": [0.4, -0.4], "Ti2": [0.06, -0.06]}, "with_spin_orbit": {"sizes_of_spin_moments_μB": {"Ti": {"from": 0.06, "to": 0.4}}}, "without_it_on_the_same_k_points": {"sizes_of_spin_moments_μB": {"Ti": {"from": 0.07, "to": 0.42}}}, "list_of_orders": [{"order": "the ground state's order (spins opposed in none of the Ti1–Ti1 pairs at 2.98 Å, none at 4.21 Å, all at 4.34 Å and all at 5.27 Å)", "energy_meV_per_magnetic_atom": -3.8}, {"order": "parallel spins", "energy_meV_per_magnetic_atom": 0}, {"order": "spins opposed in none of the Ti1–Ti1 pairs at 2.98 Å, all at 4.21 Å, half at 4.34 Å and half at 5.27 Å (0.2 μB on Ti)", "energy_meV_per_magnetic_atom": 5.1}, {"order": "spins opposed in none of the Ti1–Ti1 pairs at 4.21 Å and half at 5.27 Å (0.3 μB on only half of the Ti)", "energy_meV_per_magnetic_atom": 7.0}]}, "structure": {"cell": {"a": 2.973, "b": 16.986, "c": 4.213}, "sites": [["Ti", "4c", 0, 0.1117, 0.25], ["Ti", "4c", 0, 0.2924, 0.25], ["Au", "4c", 0, 0.4504, 0.25], ["O", "4c", 0, 0.7019, 0.25]], "relaxed_in": "r²SCAN", "starting_structure": "a calculated one from the Open Quantum Materials Database"}, "ground_state": {"method": "r²SCAN", "program": "dft", "energy_above_hull_meV_per_atom": 119}, "notes_on_the_results": {"notes": ["By their coarse meshes of k-points, the list's energies can be several meV off.", "The magnetic order is undecided, since the lowest states are too close to rank with confidence. One of them has a net moment of 0.4 μB per formula unit, and the values are for another. Spins are parallel out to 4.21 Å, and opposed in all of the Ti1–Ti1 pairs at 4.34 Å and in none at 5.16 Å. The spins form (010) layers 3.8 to 4.7 Å apart, two up and two down. DFT often gives a metal weak moments that the real one lacks, so this one's may not be real.", "This is the lowest state found from 11 collinear starts. The list's distances and energies, per magnetic atom, are from rougher runs with fewer k-points, on the structure relaxed from parallel spins. With the two compared states relaxed and with the full k-points, this state lies 3.7 meV per magnetic atom below parallel spins. The list leaves out further states, from +9.6 up. The atoms that count as magnetic here are half of the Ti."]}}